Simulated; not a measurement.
{"formula": "Y2RhZn6", "space_group": "P-3m1", "property": "orbital make-up of the electronic states", "method": {"name": "r²SCAN, with Löwdin's projections of the states", "program": "our DFT code", "known_error": "In our tests on 61 crystals, our DFT code and VASP agreed within 0.05 eV on a centre and 1 point on a share nine times in ten, but another choice of orbitals often changes a share by 10 to 60% of itself, and typically moves a centre by 0.1 eV, or by 0.3 for an early metal's d and 0.7 for a metal's p."}, "notes": ["Our DFT code projects the states on free atoms' orbitals, made orthogonal by Löwdin's method, and our own script averages over energy, so counts and shares are approximate.", "A shell's centre is the mean energy of the middle 80% of its filled states, over all its element's atoms, and its marks are the means around their 10% and 90% points. Its count includes its share of the bonds, so a formally empty shell has one too.", "In our tests against measurement (in arXiv:1505.05245 and arXiv:2007.11150), r²SCAN put the d states of Zn and Cd 1.6 to 3.2 eV too high.", "Energies are from the Fermi level, and states are counted down to −12 eV, or −17 for Y 4d and Zn 3d. A shell may have gaps between its marks, so its centre is a mean and needn't be a level. Weight in a distant band can pull a mark far out, and the centre too.", "Densities of states are of both spins, and are converged to about 5%, except beside narrow peaks and in dips. Those at the Fermi level are averaged over about 0.1 eV, so beside a steep edge they take in its tail.", "The d shell of Y is wide enough to take in part of the neighbours' states, so its weight in the filled states and at the Fermi level can be too high."], "caution": "Some of these results are doubtful; see the notes after them.", "values": {"filled_shells": {"Y 4d": {"electrons_per_atom": 2.6, "centre_eV": -2.14, "lower_mark_eV": -6.1, "upper_mark_eV": -0.2}, "Rh 4d": {"electrons_per_atom": 8.6, "centre_eV": -2.36, "lower_mark_eV": -4.0, "upper_mark_eV": -1.3}, "Zn 3d": {"electrons_per_atom": 10.0, "centre_eV": -7.45, "lower_mark_eV": -7.9, "upper_mark_eV": -7.0}}, "states_at_the_fermi_level_per_eV_per_atom": 0.57, "mean_states_per_eV_per_atom_in_ranges_from_the_fermi_level": {"−1.5 to 0 eV": 0.46, "−0.3 to 0 eV": 0.55, "0 to 0.3 eV": 0.55, "0 to 1.5 eV": 0.51}, "shares_at_the_fermi_level_percent": {"Y 4d": 46, "Rh 4d": 11, "Zn 3d": 1, "the rest": 42}, "states_at_the_fermi_level_per_eV_per_atom_of_its_element": {"Y 4d": 1.17, "Rh 4d": 0.58, "Zn 3d": 0.012}}, "structure": {"cell": {"a": 5.599, "c": 5.761}, "sites": [["Y", "2d", "1/3", "2/3", 0.1473], ["Rh", "1a", 0, 0, 0], ["Zn", "6i", 0.176, 0.824, 0.6673]], "relaxed_in": "r²SCAN", "starting_structure": "a calculated one from the Alexandria database"}, "ground_state": {"method": "r²SCAN", "program": "our DFT code", "energy_above_hull_meV_per_atom": 57, "magnetic_order": "none"}, "notes_on_the_results": {"notes": ["Within 1.5 eV of the Fermi level the density of states, per eV and atom and averaged over about 0.1 eV, is highest (0.67) at +1.05 eV. Within 1.5 eV of the Fermi level it is lowest (0.39) at −1.45 eV.", "The rest of the states lies in shells that aren't named, such as most elements' outer s, or in no orbital, as between the atoms. At the Fermi level it is so large that the named shells are a poor description. Most metals' empty p shells aren't projected on, so their neighbours' counts and shares take in part of that weight."]}, "run_times": {"this_property": ["Our DFT code, r²SCAN single point with density of states (9 atoms, 384 k-points, 2,352-point k-mesh for the density of states): 17 s on 16 vCPUs (AMD EPYC)."]}}